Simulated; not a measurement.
{"formula": "MgAgSb", "space_group": "F-43m", "property": "relaxed structure and formation energy", "method": {"name": "r²SCAN+rVV10", "program": "dft", "known_error": "On compounds with a large volume per atom in our tests, it missed measured formation enthalpies by 0.06 eV per atom and volumes by 1.7% on average. Its competing phases and elements may have used one too. Put on one zero, their energies agreed within 0.13 meV per atom in nine of ten, but about one magnetic run in fifty ended in another state."}, "notes": ["A learned potential took the relaxation's first steps, and DFT finished it. No distortion of lower symmetry was looked for, except any that an order of spins or orbitals brings, so the crystal may be unstable against one.", "The values with spin–orbit coupling rest on a further run, with no atom moved. All the others leave it out.", "The hull is built from a list of measured and predicted phases of these elements, in the same method. Most of those were relaxed by a learned potential and then loosely by DFT, which in a few left the potential's cell as it was.", "In our tests the cohesive energies of 22 transition metals missed by 0.4 eV per atom on average, and a compound carries its elements' errors in proportion.", "The states at the Fermi level are averaged over about 0.1 eV.", "The formation energy is relative to hcp Mg, fcc Ag and rhombohedral Sb."], "caution": "Some of these results are doubtful; see the notes after them.", "values": {"formation_energy_eV_per_atom": -0.253, "energy_above_hull_meV_per_atom": 20, "cohesive_energy_eV_per_atom": 2.85, "band_gap_eV": 0.0, "states_at_fermi_level_per_eV_per_atom": 0.12, "unenhanced_sommerfeld_coefficient_mJ_per_K2_per_mol_of_atoms": 0.29, "density_g_per_cm3": 6.19, "volume_Å3_per_atom": 22.71, "magnetic_order": "none", "formation_energy_with_spin_orbit_eV_per_atom": -0.254, "band_gap_with_spin_orbit_eV": 0.0, "states_at_fermi_level_with_spin_orbit_per_eV_per_atom": 0.12, "dimensions_of_bonding": 3, "is_polar": false, "nearest_neighbours_Å": {"Ag–Sb": 2.81, "Mg–Ag": 2.81}, "neighbours": {"Mg": "4 Ag at 2.81 Å and 6 Sb at 3.24 Å", "Ag": "4 Sb at 2.81 Å and 4 Mg at 2.81 Å", "Sb": "4 Ag at 2.81 Å and 6 Mg at 3.24 Å"}, "lowest_mixture_of_other_formulas": [{"formula": "Mg3Sb2", "space_group": "Ia-3", "share_of_atoms": 0.556, "formation_energy_eV_per_atom": -0.492, "structure_is_from": "the Materials Project"}, {"formula": "Ag", "share_of_atoms": 0.333}, {"formula": "Sb", "share_of_atoms": 0.111}], "energy_above_that_mixture_meV_per_atom": 20}, "measured": ["Measured at 693 K: a = 6.700 Å (Kirkham et al., Physical Review B, 2012; COD 1543079). That crystal was hot, and may have another form when cold. The relaxed one has no thermal expansion. The relaxed volume is 9.4% smaller.", "The measured linear thermal expansion is (21 ± 4) × 10⁻⁶/K, from 300 to 693 K, by x-ray diffraction, on a powder (Kirkham et al., Physical Review B, 2012). Expansion usually quickens as a crystal warms, so a value that takes in higher temperatures tends to lie above the one at 300 K.", "Measured on MgAgSb (I-4c2): band gap 0.16 eV (estimate from experiment).", "Measured on MgAgSb (I-4c2): volume 22.27 Å³/atom (diffraction)."], "structure": {"cell": {"a": 6.484}, "sites": [["Mg", "4a", 0, 0, 0], ["Ag", "4c", 0.25, 0.25, 0.25], ["Sb", "4b", 0.5, 0.5, 0.5]], "relaxed_in": "r²SCAN+rVV10", "before_relaxation": {"source": "a measured one from the Crystallography Open Database", "space_group": "F-43m", "cell": {"a": 6.7}, "sites": [["Mg", "4a", 0, 0, 0], ["Ag", "4c", 0.25, 0.25, 0.25], ["Sb", "4b", 0.5, 0.5, 0.5]]}}, "notes_on_the_results": {"notes": ["Its volume ends 9% smaller than in the measured structure from which it began, which is beyond the usual error.", "The Mg₃Sb₂ in the mixture lies 7 meV per atom below its usual form, which is in space group P-3m1 (COD 1539534).", "Another structure of this formula, a measured one (COD 1543081) in space group I-4c2, lies 2 meV per atom below the crystal, which counts as a tie, and its volume is about 3% smaller.", "The relaxed crystal is itself among the listed phases, one from the Materials Project, and the Materials Project or the COD lists a sample in its space group.", "No lower state came from starting with parallel spins.", "Its electrons could fill whole bands, but these overlap the next by at least 0.70 eV."]}, "run_times": {"relaxation_and_ground_state": ["The learned potential PET-MAD, first guess at the structure, which DFT may not use (3 atoms): 13 s on 4 vCPUs (AMD EPYC).", "r²SCAN+rVV10 single point, 4 runs (3 atoms): from 4 s (8×8×8 k-mesh, light settings) to 8 s (8×8×8 k-mesh, spin-polarised, light settings) on 4 vCPUs (AMD EPYC), summing to 26 s.", "r²SCAN+rVV10 relaxation, 2 runs (3 atoms, 4 steps): 8 s (8×8×8 k-mesh) and 12 s (15×15×15 k-mesh) on 4 vCPUs (AMD EPYC).", "r²SCAN+rVV10 single point with band energies (3 atoms, 9×9×9 k-mesh, bands at 108 k-points): 8 s on 4 vCPUs (AMD EPYC).", "r²SCAN+rVV10 single point with density of states (3 atoms, 2,000 k-points): 10 s on 4 vCPUs (AMD EPYC).", "r²SCAN+rVV10+SOC single point with density of states (3 atoms, 2,000 k-points): 5 s on 16 vCPUs (AMD EPYC).", "Together these used 6.5 vCPU-minutes."]}}